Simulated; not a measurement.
{"formula": "SrClF", "space_group": "P4/nmm", "property": "band gap under pressure", "method": {"name": "r²SCAN, from cells of slightly less and more volume with the shape and atoms relaxed, at 0 K", "program": "dft", "known_error": "In our tests of r²SCAN on nine mostly stiff crystals without moments, the gap's dE/d ln V was on average 1.0 eV from the measured one and its dE/dP 7 meV per GPa, though a soft crystal's error per GPa can be many times that."}, "notes": ["The remaining notes are on the crystal's structure and ground state.", "The gap of a halide in r²SCAN is typically 25 to 35% too narrow, by our tests."], "values": {"gap_slope_with_pressure_meV_per_GPa": -26.4, "gap_slope_with_log_volume_eV": 1.43, "least_direct_gap_slope_with_log_volume_eV": 1.43, "hydrostatic_bulk_modulus_GPa": 54.2}, "measured": ["Measured: bulk modulus 53.7 GPa.", "Measured: bulk modulus 61 GPa."], "structure": {"origin_choice": 2, "cell": {"a": 4.124, "c": 6.98}, "sites": [["Sr", "2c", 0.25, 0.25, 0.2002], ["Cl", "2c", 0.25, 0.25, 0.6453], ["F", "2a", 0.75, 0.25, 0]], "relaxed_in": "r²SCAN", "starting_structure": "a measured one from the Crystallography Open Database"}, "ground_state": {"method": "r²SCAN", "program": "dft", "energy_above_hull_meV_per_atom": 0, "band_gap_eV": 6.51, "magnetic_order": "none"}, "notes_on_the_results": {"notes": ["With 2% less and more volume (steps of 0.02 in ln V), and the shape and atoms relaxed, the pressure changes by +1.14 and −1.02 GPa, which is a bulk modulus of 54.2 GPa. Each 1% of volume changes a by 0.31% and c by 0.38%.", "The r²SCAN gap changes by −30 meV when squeezed and by +27 meV when stretched, so dE/d ln V is 1.43 eV and dE/dP is −26.4 meV per GPa.", "The gap stays direct, so the least direct gap has nearly the same slope."]}, "run_times": {"this_property": ["r²SCAN relaxation in a fixed cell, 5 runs (6 atoms, 384 k-points): from 11 s (2 steps) to 31 s (4 steps) on 4 vCPUs (AMD EPYC), summing to 87 s.", "r²SCAN single point with band energies, 3 runs (6 atoms, 72 k-points, bands at 42 k-points): 6 to 8 s each on 4 vCPUs (AMD EPYC), summing to 20 s.", "Together these used 7.1 vCPU-minutes."]}}